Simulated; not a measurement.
{"formula": "Sc2FeIr9", "space_group": "P4/mmm", "property": "altermagnetism and spin splitting", "method": {"name": "r²SCAN", "program": "dft", "known_error": "Its classing of a given order agreed with a second analysis for all 137 antiferromagnets in our tests, so it is as sure as the calculated order and structure."}, "notes": ["In the calculated order, spins are opposed in half of the Fe–Fe pairs at 3.88 Å and in all at 5.48 Å. The real crystal's pattern can be another.", "The values leave out spin–orbit coupling.", "The remaining notes are on the crystal's structure and ground state.", "r²SCAN puts the magnetic metals Cr, Fe and Co too low in energy beside many of their compounds, so one that has been made can seem unstable, most of all where that element is among its competing phases.", "r²SCAN can give a metal moments that are too large, or that the real one lacks, and can choose the wrong order."], "structure": {"cell": {"a": 3.876, "c": 11.685}, "sites": [["Sc", "2g", 0, 0, 0.3314], ["Fe", "1a", 0, 0, 0], ["Ir", "1c", 0.5, 0.5, 0], ["Ir", "2e", 0, 0.5, 0.5], ["Ir", "2h", 0.5, 0.5, 0.3309], ["Ir", "4i", 0, 0.5, 0.1577]], "relaxed_in": "r²SCAN", "starting_structure": "a calculated one from the Alexandria database"}, "values": {"is_altermagnet": false, "largest_spin_moment_within_a_sphere_μB": 3.22}, "ground_state": {"method": "r²SCAN", "program": "dft", "energy_above_hull_meV_per_atom": 27, "magnetic_order": "antiferromagnetic"}, "notes_on_the_results": {"notes": ["It isn't an altermagnet, since a translation takes one spin's atoms to the other's, which makes the two spins' bands the same at every k-point. None of the orders that were searched is one."]}}